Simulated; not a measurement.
{"formula": "ZrNb2Mn3", "space_group": "P4/mmm", "property": "magnetic ordering temperature, exchange couplings and magnons", "method": {"name": "r²SCAN linear response, with a classical Monte Carlo", "program": "The DFT code and UppASD 6.0.2"}, "notes": ["The spins are turned slightly, with all the electrons free to relax, and the energy is mapped on E = −Σ J e·e over pairs of unit vectors, so a positive J favours parallel spins.", "The Curie–Weiss temperature is much rougher than an ordering temperature, and can have the wrong sign where couplings compete.", "A coupling's neighbours are the number of such pairs that an atom of its first site has, on average.", "An element's sites are numbered as they come in the structure.", "The remaining notes are on the crystal's structure and ground state.", "r²SCAN can give a metal moments that are too large, or that the real one lacks, and can choose the wrong order.", "r²SCAN's large moments on Mn made several metals' volumes over 5% too large in our tests."], "caution": "The crystal's structure or ground state is in some doubt; see the notes after the results.", "values": {"curie_temperature_K": 1380, "mean_field_temperature_K": 1700, "curie_weiss_temperature_K": 1660, "model_keeps_the_order": true, "magnon_bandwidth_meV": 732, "spin_wave_stiffness_meV_Å2": 1530, "exchange_stiffness_pJ_per_m": 29, "mean_spins_with_what_they_induce_μB": {"Mn1": 2.39, "Mn2": 1.87}, "chief_couplings": [{"pair": "Mn1–Mn2", "distance_Å": 2.99, "neighbours": 2, "J_meV": 58.0}, {"pair": "Mn1–Mn1", "distance_Å": 3.18, "neighbours": 4, "J_meV": 45.7}, {"pair": "Mn2–Mn2", "distance_Å": 3.18, "neighbours": 4, "J_meV": 52.1}, {"pair": "Mn2–Mn2", "distance_Å": 3.91, "neighbours": 1, "J_meV": 66.8}, {"pair": "Mn2–Mn2", "distance_Å": 4.49, "neighbours": 4, "J_meV": 5.8}, {"pair": "Mn2–Mn2", "distance_Å": 5.98, "neighbours": 1, "J_meV": 14.6}, {"pair": "Mn2–Mn2", "distance_Å": 6.35, "neighbours": 4, "J_meV": 13.7}]}, "structure": {"cell": {"a": 3.177, "c": 9.89}, "sites": [["Zr", "1a", 0, 0, 0], ["Nb", "2g", 0, 0, 0.3412], ["Mn", "1d", 0.5, 0.5, 0.5], ["Mn", "2h", 0.5, 0.5, 0.1978]], "relaxed_in": "r²SCAN", "starting_structure": "a calculated one from the Alexandria database"}, "ground_state": {"method": "r²SCAN", "program": "dft", "energy_above_hull_meV_per_atom": 148, "magnetic_order": "ferrimagnetic", "kind_of_order_is_decided_in_this_method": false}, "notes_on_the_results": {"notes": ["In this calculation it is a metal. The moments on Zr (0.82 μB) and Nb (1.28 μB) count as induced, and not as spins. Induced moments are by Hirshfeld's partitioning. The spins of Mn1 are given the atoms' own moments, by Hirshfeld's partitioning, since the DFT code's figure for the moment that turns with each is much smaller, or of the other sign. The magnons depend on that choice, and are rough.", "All of one atom's couplings add up to: Mn1 +408, Mn2 +454 meV. The model fades them out between 12 and 24 Å, and each sum is of the faded ones, though the chief couplings are given whole.", "In the model this order is stable against every small turn, so no spiral, canting or other order lies lower.", "The magnons are from linear spin-wave theory without anisotropy. The stiffness is for the crystal's own net moment, which is 0.77 times the sum of the model's spins. The higher magnons would be broadened by the electrons' spin flips.", "The response is on a k-mesh of 972 points, with a smearing of 0.1 eV.", "A metal's distant couplings converge slowly. In our test on 142 metals of up to 16 atoms, by the force theorem, a k-mesh 1.5 times as fine, with the couplings faded out by 36 Å, changed the mean-field temperature by a median 1%. It changed those stiffnesses and magnon speeds that we would give as values by a median 3%, and one in ten by over 14%, and it reversed the order's stability against small turns in 9 of the metals.", "The remaining notes are on the crystal's structure and ground state.", "The magnetic order is undecided, since the lowest states are too close to rank with confidence."]}, "run_times": {"this_property": ["r²SCAN single point (6 atoms, 144 k-points, spin-polarised, light settings): 10 s on 4 vCPUs (AMD EPYC).", "r²SCAN single point with exchange couplings (6 atoms, 972 k-points, spin-polarised): 15 min on 8 vCPUs (Intel Xeon).", "UppASD, classical Heisenberg Monte Carlo temperature scan with the model's ground state and spin waves (3 spins and 2,649 couplings per cell, supercells of some thousands of spins): 5.7 min on 4 vCPUs (AMD EPYC).", "Together these used 2.4 vCPU-hours."]}}